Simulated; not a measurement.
{"formula": "SnO", "space_group": "P4/nmm", "property": "point defect", "of": {"defect": "S on O's site"}, "method": {"name": "r²SCAN+rVV10 supercell at one k-point, searched from several starting structures in PBEsol, corrected for its size, and set against HSE06's band edges, with the energies of the states that are stable or nearly so from a larger supercell of 100 atoms", "program": "VASP 6.6.1, with our DFT code for the band edges and the permittivity, and pydefect 0.10.1 for the correction", "known_error": "This sort of defect wasn't checked systematically, but donors' levels deeper than 0.1 eV were 0.4 eV from measured ones on average, and anion vacancies' 0.6 eV; formation energies were 0.5 eV off for Schottky and Frenkel pairs, nearly all in halides, and a like calculation of neutral oxygen vacancies was 0.8 eV off; those tests had no larger supercell and no host whose gap r²SCAN closes."}, "notes": ["O₂ is taken as no richer than at 1000 K and 1 bar, and all else is at 0 K.", "An electron that might trap itself beside it wasn't sought. Only the nearest neighbours are listed, so longer bonds may be left out.", "The values leave out spin–orbit coupling."], "caution": "Some of these results are doubtful; see the notes after them.", "structure": {"origin_choice": 2, "cell": {"a": 3.794, "c": 4.767}, "sites": [["Sn", "2c", 0.25, 0.25, 0.2403], ["O", "2a", 0.75, 0.25, 0]], "relaxed_in": "r²SCAN+rVV10", "starting_structure": "a measured one from the Crystallography Open Database"}, "values": {"host_band_gap_eV": 0.27, "stable_charges": [0], "transition_levels": [], "formation_energy_with_fermi_level_at_valence_band_top_eV": {"0": 1.59}, "formation_energy_with_fermi_level_in_mid_gap_eV": 1.59, "growth_for_these_energies": {"favours_the_defect": "most", "chemical_potentials_from_elements_at_0_K_eV": {"S": -1.04, "O": -2.93}, "in_equilibrium_with": ["the phases into which the crystal would decompose, in its place", "solid SnS from the Materials Project"]}}, "ground_state": {"method": "r²SCAN+rVV10", "program": "our DFT code", "energy_above_hull_meV_per_atom": 39, "magnetic_order": "none"}, "notes_on_the_results": {"notes": ["Charges from +2 to −2 were calculated, in a supercell of 48 atoms whose images lie 9.7 Å apart. There, at one mean-value k-point, away from Γ, VASP relaxed 14 defect structures with PBEsol, and then, with r²SCAN+rVV10, the best at each charge that the defect held. A relaxation stops, often at its first step in the second functional, once it is predicted to gain under 4 meV more in the first or 8 meV in the second, and that gain is counted. One that runs out of steps may have up to 50 meV left. The size correction (after Kumagai and Oba) uses a static permittivity of 12 to 22 by axis, from our DFT code's perturbation theory with r²SCAN. That functional gives this crystal next to no gap, so the permittivity is a rough one, from a coarse k-mesh that avoids the points of high symmetry.", "Aligned by the mean electrostatic potential, HSE06's valence-band top lies 0.16 eV below r²SCAN+rVV10's, and its conduction-band bottom 0.09 eV above r²SCAN+rVV10's, whose gap is 0.02 eV with the supercell's settings. Since its bands meet or nearly do, r²SCAN+rVV10's edges needn't be the same states as HSE06's, so whatever rests on them is rough. Unless it is said below, a deep level stays put while those edges move, so its depth changes by that edge's shift.", "With r²SCAN+rVV10, VASP also relaxed the states that are stable or nearly so in a larger supercell, of 100 atoms whose images lie 12.3 Å apart, and corrected them likewise. That changed their energies by −0.02 eV at 0. The results include those changes, while the structures and any other state's energy are the first cell's. Counting from the valence-band top, the first cell alone gave no level in the gap.", "The defect is neutral at every Fermi level, with no level in the gap.", "At a charge of 0, it has 4 Sn at 2.48 to 2.53 Å and 4 O at 2.84 to 2.89 Å, where O had 4 Sn at 2.22 Å and 4 O at 2.68 Å, and lies 0.4 Å off the site.", "These energies put the crystal 39 meV per atom above its competing phases of other formulas, so it is taken as level with them, which narrows the chemical potentials' range or fixes them.", "With the Fermi level at the valence-band top, the formation energy is 4.04 eV at a charge of −2. By these runs that charge is never stable, and in a larger cell the defect may not keep it.", "The remaining notes are on the crystal's structure and ground state.", "Only estimates put some other structures of this formula higher, so one may still be lower. They rest partly on a stored DFT result in our DFT code's r²SCAN+rVV10, and partly on structures that a learned potential relaxed, and DFT didn't.", "The ground state's bands, in r²SCAN+rVV10, touch or overlap only slightly, and that functional can close a real gap."]}, "run_times": {"this_property": ["Our DFT code, r²SCAN single point, 2 runs (4 atoms): 3 s (150 k-points) and 3 s (588 k-points) on 4 vCPUs (AMD EPYC).", "Our DFT code, r²SCAN single point with band energies, 3 runs (4 atoms): from 3 s (320 k-points, bands at 12 k-points) to 4 s (320 k-points, bands at 175 k-points) on 4 vCPUs (AMD EPYC), summing to 10 s.", "Our DFT code, r²SCAN single point with band energies (4 atoms, 320 k-points, bands at 899 k-points): 4 s on 16 vCPUs (AMD EPYC).", "Our DFT code, HSE06 single point with band energies (4 atoms, 216 k-points, bands at 1 k-point): 10 s on 16 vCPUs (AMD EPYC).", "Our DFT code, r²SCAN DFPT permittivity and Born charges with their ground state (4 atoms, 108 k-points): 29 s on 4 vCPUs (AMD EPYC).", "Our DFT code, r²SCAN DFPT Γ-point phonons with their ground state (4 atoms, 108 k-points): 23 s on 4 vCPUs (AMD EPYC).", "pydefect, finite-size charge corrections, 14 runs: 2 s each on 4 vCPUs (AMD EPYC), summing to 28 s.", "Its runs, timed or not, include those on the perfect crystal, and any on an element, but not those behind its hull of competing phases."]}}